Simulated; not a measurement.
{"formula": "SnSbAs", "space_group": "P3m1", "property": "orbital make-up of the electronic states", "method": {"name": "r²SCAN+rVV10, with Löwdin's projections of the states", "program": "our DFT code", "known_error": "In our tests on 61 crystals, our DFT code and VASP agreed within 0.05 eV on a centre and 1 point on a share nine times in ten, but another choice of orbitals often changes a share by 10 to 60% of itself, and typically moves a centre by 0.1 eV, or by 0.3 for an early metal's d and 0.7 for a metal's p."}, "notes": ["Our DFT code projects the states on free atoms' orbitals, made orthogonal by Löwdin's method, and our own script averages over energy, so counts and shares are approximate.", "A shell's centre is the mean energy of the middle 80% of its filled states, over all its element's atoms, and its marks are the means around their 10% and 90% points. Its count includes its share of the bonds, so a formally empty shell has one too.", "Energies are from the Fermi level, and states are counted down to −17 eV. A shell may have gaps between its marks, so its centre is a mean and needn't be a level. Weight in a distant band can pull a mark far out, and the centre too.", "Densities of states are of both spins, and are converged to about 5%, except beside narrow peaks and in dips. Those at the Fermi level are averaged over about 0.1 eV, so beside a steep edge they take in its tail.", "The rest of the states lies in shells that aren't named, such as most elements' outer s, or in no orbital, as between the atoms.", "These states are calculated without spin–orbit coupling, which would split Sb 5p and Sn 5p."], "structure": {"cell": {"a": 4.122, "c": 5.166}, "sites": [["Sn", "1a", 0, 0, 0], ["Sb", "1b", "1/3", "2/3", 0.3614], ["As", "1c", "2/3", "1/3", 0.6919]], "relaxed_in": "r²SCAN+rVV10", "starting_structure": "a calculated one from the Alexandria database"}, "values": {"filled_shells": {"Sn 5s": {"electrons_per_atom": 1.6, "centre_eV": -6.99, "lower_mark_eV": -11.1, "upper_mark_eV": -2.2}, "Sn 5p": {"electrons_per_atom": 2.3, "centre_eV": null, "lower_mark_eV": null, "upper_mark_eV": -0.5}, "Sb 5s": {"electrons_per_atom": 1.7, "centre_eV": -9.12, "lower_mark_eV": -12.1, "upper_mark_eV": -3.7}, "Sb 5p": {"electrons_per_atom": 3.1, "centre_eV": -3.28, "lower_mark_eV": -8.3, "upper_mark_eV": -0.6}, "As 4s": {"electrons_per_atom": 1.8, "centre_eV": -10.88, "lower_mark_eV": -12.8, "upper_mark_eV": -4.4}, "As 4p": {"electrons_per_atom": 3.4, "centre_eV": -3.53, "lower_mark_eV": -7.8, "upper_mark_eV": -1.1}}, "states_at_the_fermi_level_per_eV_per_atom": 0.53, "mean_states_per_eV_per_atom_in_ranges_from_the_fermi_level": {"−1.5 to 0 eV": 0.47, "−0.3 to 0 eV": 0.5, "0 to 0.3 eV": 0.51, "0 to 1.5 eV": 0.45}, "shares_at_the_fermi_level_percent": {"Sb 5p": 37, "Sn 5p": 28, "As 4p": 21, "As 4s": 4, "Sn 5s": 4, "Sb 5s": 3, "the rest": 3}, "states_at_the_fermi_level_per_eV_per_atom_of_its_element": {"Sn 5s": 0.058, "Sn 5p": 0.45, "Sb 5s": 0.05, "Sb 5p": 0.59, "As 4s": 0.069, "As 4p": 0.34}}, "ground_state": {"method": "r²SCAN+rVV10", "program": "our DFT code", "energy_above_hull_meV_per_atom": 120, "magnetic_order": "none"}, "notes_on_the_results": {"notes": ["Part of Sn 5p lies far down, among the s bands, which pull its lower mark down to −10.9 eV, and can pull its centre too, which comes out at −3.76 eV, so neither is given as a value.", "Within 1.5 eV of the Fermi level the density of states, per eV and atom and averaged over about 0.1 eV, is highest (0.54) at +0.05 eV. Within 1.5 eV of the Fermi level it is lowest (0.37) at −1.45 eV."]}, "run_times": {"this_property": ["Our DFT code, r²SCAN+rVV10 single point with density of states (3 atoms, 700 k-points, 4,212-point k-mesh for the density of states): 40 s on 4 vCPUs (Intel Xeon)."]}}